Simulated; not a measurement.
{"formula": "Gd2W3O12", "space_group": "Pbcn", "property": "orbital make-up of the electronic states", "method": {"name": "r²SCAN, with Löwdin's projections of the states", "program": "our DFT code", "known_error": "In our tests on 61 crystals, our DFT code and VASP agreed within 0.05 eV on a centre and 1 point on a share nine times in ten, but another choice of orbitals often changes a share by 10 to 60% of itself, and typically moves a centre by 0.1 eV, or by 0.3 for an early metal's d and 0.7 for a metal's p."}, "notes": ["Our DFT code projects the states on free atoms' orbitals, made orthogonal by Löwdin's method, and our own script averages over energy, so counts and shares are approximate.", "A shell's centre is the mean energy of the middle 80% of its filled states, over all its element's atoms, and its marks are the means around their 10% and 90% points. Its count includes its share of the bonds, so a formally empty shell has one too.", "What a shell has below the lowest energy that is counted, as in the 2s bands of N, O and F, is left out, so its count can be short.", "r²SCAN puts Gd's filled 4f states about 3 eV too high, and its empty ones too low.", "Energies are from the valence-band top, and states are counted down to −12 eV. A shell may have gaps between its marks, so its centre is a mean and needn't be a level. Weight in a distant band can pull a mark far out, and the centre too.", "The shares of the highest filled and the lowest empty state are means over any states that are degenerate with them. Those within 0.3 eV can differ, since a flatter band nearby can outweigh that state.", "The rest of the states lies in shells that aren't named, such as most elements' outer s, or in no orbital, as between the atoms. Most metals' empty p shells aren't projected on, so their neighbours' counts and shares take in part of that weight.", "The d shell of Gd is wide enough to take in part of the neighbours' states, so its weight in the filled states can be too high.", "These states are calculated without spin–orbit coupling, which would split Gd 4f and W 5d.", "The remaining notes are on the crystal's structure and ground state.", "In a wide-gap oxide of Ti, V, Nb, Ta, Mo or W, the gap in r²SCAN is typically 0 to 15% below the measured edge of absorption, by our tests.", "r²SCAN can choose the wrong magnetic order, or give one to a crystal that really has none."], "caution": "The crystal's structure or ground state is in some doubt; see the notes after the results.", "structure": {"cell": {"a": 14.23, "b": 10.165, "c": 10.266}, "sites": [["Gd", "8d", 0.1178, 0.2508, 0.0312], ["W", "4c", 0, 0.5254, 0.25], ["W", "8d", 0.1425, 0.1095, 0.3853], ["O", "8d", 0.0342, 0.1807, 0.433], ["O", "8d", 0.0614, 0.3741, 0.8628], ["O", "8d", 0.0816, 0.4241, 0.1661], ["O", "8d", 0.1386, 0.0628, 0.9128], ["O", "8d", 0.1607, 0.1401, 0.2169], ["O", "8d", 0.2351, 0.1801, 0.4778]], "relaxed_in": "r²SCAN", "starting_structure": "a calculated one from the Alexandria database"}, "values": {"filled_shells": {"Gd 5d": {"electrons_per_atom": 1.0, "centre_eV": -2.39, "lower_mark_eV": -3.8, "upper_mark_eV": -0.7}, "Gd 4f": {"electrons_per_atom": 7.1, "centre_eV": -1.55, "lower_mark_eV": -2.0, "upper_mark_eV": -0.9}, "W 5d": {"electrons_per_atom": 3.1, "centre_eV": -3.18, "lower_mark_eV": -3.8, "upper_mark_eV": -2.5}, "O 2p": {"electrons_per_atom": 4.8, "centre_eV": -1.62, "lower_mark_eV": -3.5, "upper_mark_eV": -0.2}}, "shares_within_0.3_eV_of_the_valence_band_top_percent": {"O 2p": 95, "Gd 4f": 4, "the rest": 1}, "shares_within_0.3_eV_of_the_conduction_band_bottom_percent": {"W 5d": 39, "Gd 4f": 26, "Gd 5d": 16, "O 2p": 16, "the rest": 3}, "shares_of_the_highest_filled_state_percent": {"O 2p": 98, "Gd 4f": 1, "the rest": 1}, "shares_of_the_lowest_empty_state_percent": {"W 5d": 48, "Gd 5d": 28, "O 2p": 16, "Gd 4f": 5, "the rest": 2}}, "ground_state": {"method": "r²SCAN", "program": "our DFT code", "energy_above_hull_meV_per_atom": 32, "magnetic_order": "antiferromagnetic", "kind_of_order_is_decided_in_this_method": false}, "notes_on_the_results": {"notes": ["The remaining notes are on the crystal's structure and ground state.", "The crystal lies 32 meV per atom above another structure of this formula, one from the Materials Project in space group C2/c.", "The magnetic order is undecided, since the lowest states are too close to rank with confidence."]}, "run_times": {"this_property": ["Our DFT code, r²SCAN single point with density of states (68 atoms, 3×3×3 k-mesh, 144-point k-mesh for the density of states, spin-polarised): 52 min on 16 vCPUs (Intel Xeon)."]}}